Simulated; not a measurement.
{"formula": "Ba3Bi2MnO9", "space_group": "P-3m1", "property": "magnetic ground state among collinear orders", "method": {"name": "r²SCAN+U (U = 1.7 eV on Mn)", "program": "dft", "known_error": "On oxides and halides with a U in our tests, it told rightly whether a magnet has a net moment or is an antiferromagnet in 158 of 184, missed measured ordered moments by 0.3 μB on average, and gave an order to 10 of 11 that really have none. Its competing phases and elements may have used any of our builds. Put on one zero, their energies agreed within 0.13 meV per atom in nine of ten, but about one magnetic run in fifty ended in another state."}, "notes": ["The moments are spins alone, and a site's is that within a sphere whose radius is about 0.4 of its atom's shortest bond.", "A label such as O2 counts that element's sites, in the structure's order.", "The values with spin–orbit coupling rest on a further run, with no atom moved and the spins started along c. All the others leave it out."], "caution": "Some of these results are doubtful; see the notes after them.", "structure": {"cell": {"a": 5.937, "c": 7.298}, "sites": [["Ba", "1a", 0, 0, 0], ["Ba", "2d", "1/3", "2/3", 0.3387], ["Bi", "2d", "1/3", "2/3", 0.8199], ["Mn", "1b", 0, 0, 0.5], ["O", "3e", 0.5, 0, 0], ["O", "6i", 0.1584, 0.8416, 0.6577]], "relaxed_in": "r²SCAN+U (U = 1.7 eV on Mn)", "starting_structure": "a calculated one from the Open Quantum Materials Database"}, "values": {"magnetic_order": "antiferromagnetic", "kind_of_order_is_decided_in_this_method": true, "net_moment_μB_per_formula_unit": 0.0, "site_moments_μB": {"Mn": [3.26, -3.26], "O2": [0.05, -0.05]}, "with_spin_orbit": {"sizes_of_spin_moments_μB": {"Mn": 3.27}}, "without_it_on_the_same_k_points": {"sizes_of_spin_moments_μB": {"Mn": 3.26}}, "list_of_orders": [{"order": "the ground state's order (spins opposed in 2/3 of the Mn–Mn pairs at 5.93 Å and all at 7.30 Å)", "energy_meV_per_magnetic_atom": -43}, {"order": "spins opposed in 2/3 of the Mn–Mn pairs at 5.93 Å and none at 7.30 Å", "energy_meV_per_magnetic_atom": -39}, {"order": "parallel spins", "energy_meV_per_magnetic_atom": 0}, {"order": "spins opposed in none of the Mn–Mn pairs at 5.93 Å and all at 7.30 Å", "energy_meV_per_magnetic_atom": 38}]}, "ground_state": {"method": "r²SCAN+U", "program": "dft", "energy_above_hull_meV_per_atom": 41}, "notes_on_the_results": {"notes": ["By their coarse meshes of k-points, the list's energies can be several meV off.", "Spins are opposed in 2/3 of the Mn–Mn pairs at 5.94 Å and in all at 7.30 Å. The spins form alternating (011) layers, 4.2 Å apart.", "This is the lowest state found from four collinear starts. The list's distances and energies, per Mn, are from rougher runs with fewer k-points, on the structure relaxed from parallel spins. With the two compared states relaxed and with the full k-points, this state lies 49 meV per Mn below parallel spins.", "By our own fit to the orders' energies, the Mn–Mn pairs at 5.93 Å favour opposed spins, yet this order has 1/3 of them parallel. So a non-collinear order, which this search leaves out, may be lower on the undistorted crystal, although this order's distortion can make up for that.", "In its magnetic order, a distortion strains the crystal by up to 0.3% and shifts atoms by up to 0.03 Å, which is averaged out in the structure that is given. Before that averaging, Mn has 6 O (4 at 1.98 and 2 at 2.02 Å).", "The electrons with a U may settle in several states, and this is the lowest that a search found in this cell.", "The crystal comes out as a metal with its U, which suits insulators: a U favours moments, and an order of charges or orbitals that would open a gap can be missed."]}}